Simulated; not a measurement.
{"formula": "MgO", "space_group": "Fm-3m", "property": "the optical frequencies, with the atoms that move in each", "method": {"name": "lattice dynamics at Γ, starting from the crystal as relaxed in HSE06", "program": "our DFT code", "run_in": "HSE06", "as_run": ["Our DFT code calculated the vibrations at Γ by perturbation theory in HSE06, for the relaxed crystal."], "in_general": "The harmonic frequencies at the zone centre of the primitive cell are calculated in the ground state's own method and magnetic order, for a metal or an insulator. They leave out the longitudinal shift, anharmonicity and the rest of the zone, so they can't show that a crystal is stable. Against 15 or more crystals' measurements, r²SCAN's and HSE06's highest frequency was typically 2 or 3% off, more if soft. Our DFT code gives the force constants, or VASP the forces on displaced atoms, from which our own scripts take them. The scripts impose the crystal's symmetry and the acoustic sum rule, and find the modes."}, "notes": ["Our DFT code calculated the vibrations at Γ by perturbation theory in HSE06, for the relaxed crystal."], "values": {"lowest_optical_vibration_at_Γ_in_cm⁻¹": 393, "highest_vibration_at_Γ_without_the_longitudinal_shift_in_cm⁻¹": 393}, "structure": {"cell": {"a": 4.202}, "sites": [["Mg", "4a", 0, 0, 0], ["O", "4b", 0.5, 0.5, 0.5]], "relaxed_in": "HSE06", "starting_structure": "a measured one from the Crystallography Open Database"}, "notes_on_the_results": {"notes": ["Optical vibrations at Γ in cm⁻¹: 393 (×3). Its kinetic energy is 60% O and 40% Mg. In a polar crystal these are the transverse frequencies.", "Each element's frequency in cm⁻¹, if one of its atoms moved in every primitive cell, all in step, with the other atoms held, as a root mean square over sites and directions: Mg 248 and O 305. That leaves out the forces between an atom and its own copies, the nearest 3.0 Å away, so an atom that moved alone could be far faster. The root mean square of all the frequencies at Γ, with the three acoustic ones as zero, is 278 cm⁻¹."]}, "run_times": {"this_calculation": ["Our DFT code, HSE06 DFPT Γ-point phonons with their ground state (2 atoms, 8×8×8 k-mesh): 10 s on 16 vCPUs (Intel Xeon)."]}}